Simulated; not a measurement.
{"formula": "SrPb4Se5", "space_group": "Immm", "property": "refractive index and optical absorption", "method": {"name": "r²SCAN+rVV10 by independent particles, moved to HSE06's gap, without excitons, local fields, phonons or spin–orbit coupling", "program": "dft", "known_error": "In our test on PbTe, whose gap spin–orbit coupling nearly closes, this method falsely made it a solar cell of 28% efficiency."}, "notes": ["If p, d or f levels of Pb form a band edge, spin–orbit coupling mixes them, which can brighten a weak or forbidden transition, though not one that parity forbids, and can shrink the spread between polarisations.", "The onsets share the error of HSE06's gap. In our tests on 56 compounds of Tl, Pb or Bi, HSE06 without spin–orbit coupling missed the measured gap by 0.5 eV on average, and was usually too wide.", "Coordinates of k are in the reciprocal axes of the conventional cell.", "The remaining notes are on the crystal's structure and ground state.", "Without spin–orbit coupling, the gap in r²SCAN+rVV10 of a compound of Pb, Bi or Po can be far wider than the real one, as it is in PbTe and Bi₂Te₃.", "With spin–orbit coupling a gap in r²SCAN+rVV10 is usually too narrow, so it needn't be nearer the real one than the gap without."], "caution": "Some of these results are doubtful; see the notes after them.", "values": {"refractive_index_at_long_wavelengths": 3.54, "electronic_permittivity": 12.5, "refractive_index_at_589_nm": 4.59, "refractive_index_at_589_nm_by_polarisation": {"along a": 4.5, "along b": 4.95, "along c": 4.3}, "birefringence_at_long_wavelengths": 0.211, "birefringence_at_589_nm": 0.654, "abbe_number": null, "onset_of_direct_absorption_at_1_per_μm_eV": 1.52, "onset_above_band_gap_eV": 0.16, "onset_of_direct_absorption_at_10_per_μm_eV": 2.11, "direct_absorption_at_589_nm_per_μm": 9.9, "efficiency_of_an_ideal_solar_cell_0.5_μm_thick_by_direct_absorption_percent": 28.9}, "structure": {"cell": {"a": 4.364, "b": 6.16, "c": 21.807}, "sites": [["Sr", "2a", 0, 0, 0], ["Pb", "4i", 0, 0, 0.2006], ["Pb", "4i", 0, 0, 0.3996], ["Se", "2d", 0.5, 0, 0.5], ["Se", "4j", 0.5, 0, 0.1008], ["Se", "4j", 0.5, 0, 0.3005]], "relaxed_in": "r²SCAN+rVV10", "starting_structure": "a calculated one from the Alexandria database"}, "ground_state": {"method": "r²SCAN+rVV10", "program": "dft", "energy_above_hull_meV_per_atom": 6, "magnetic_order": "none"}, "notes_on_the_results": {"notes": ["Spin–orbit coupling takes much of HSE06's gap, so this spectrum, which lacks it, may be far from the real one.", "Every transition is moved up by 0.19 eV, which makes the least direct gap 1.35 eV, as in HSE06. That is also its band gap.", "The transition across r²SCAN+rVV10's least direct gap, at a point near k = (0, 0.46, 0), is weak: its Kane energy 2|p|²/m is 0.69 eV, as a mean over polarisations (0.00 along a, 0.00 along b and 2.1 along c). The first transition at that point whose mean Kane energy is 1 eV or more lies 0.23 eV higher.", "Some polarisation reaches 1 per μm at 1.42 eV, and at 1.72 eV all of them do, a spread of 0.30 eV. By axis, it is first reached at 1.72 eV along a, 1.51 eV along b and 1.42 eV along c.", "Up to 8 eV, the mean ε₂, smoothed by 0.1 eV, has a peak of 29 at 3.1 eV.", "Light of 589 nm lies above the direct gap, so the index there is the real part of a complex one, which we haven't tested and which can change fast with the wavelength. The mean index rises by 0.5757 from 656 to 486 nm, for an Abbe number of 6.3, which doesn't count, since the crystal absorbs at or near those wavelengths.", "Sunlight (AM1.5G) offers 34.6 mA/cm² above the band gap of 1.35 eV, of which a film 500 nm thick on a mirror, with no reflection at its front, absorbs 29.8. With only the radiative loss of a perfect absorber with that gap, a film's efficiency would be 28.9%.", "Spin–orbit coupling, which is left out, narrows the least direct gap by 0.67 eV, and may move the onsets by as much. The absorption at 589 nm could then be much stronger. A solar cell's efficiency could be far from this one."]}, "run_times": {"this_property": ["HSE06 single point with band energies (10 atoms, 64 k-points, bands at 7 k-points): 30 s on 16 vCPUs (Intel Xeon).", "r²SCAN+rVV10 single point with independent-particle optics (10 atoms, 64 k-points, 130 bands, k·p interpolation between the k-points): 90 s on 4 vCPUs (Intel Xeon).", "r²SCAN+rVV10 single point with independent-particle optics (10 atoms, 64 k-points, 1 k-point for the optics, 22 empty bands): 36 s on 4 vCPUs (Intel Xeon).", "Together these used 16 vCPU-minutes."]}}